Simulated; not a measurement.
{"formula": "AgMgIrF6", "space_group": "P-31c", "property": "Bader charges", "method": {"name": "r²SCAN, with Bader's analysis of the density", "program": "our DFT code", "known_error": "In our tests on over 100 crystals, our DFT code's and VASP's mean charges of an element differed by 0.01 e in the median, and by about 0.3 e at most, in perchlorates, where our DFT code's match a calculation with all the electrons."}, "notes": ["A Bader charge is not an oxidation state: in a salt it's usually smaller, and in an alloy it also counts how the atoms share the space.", "Our own script averages the atoms' charges, and gives any maximum of the density on a bond between two like atoms of a non-metal or metalloid to those atoms.", "The values leave out spin–orbit coupling.", "The remaining notes are on the crystal's structure and ground state.", "r²SCAN puts Cu's and Ag's filled d levels too high, so such a compound's gap is typically 1 to 2 eV too narrow, and can close.", "With spin–orbit coupling a gap in r²SCAN is usually too narrow, so it needn't be nearer the real one than the gap without."], "values": {"mean_charges_e": {"Ag": 0.85, "Mg": 1.79, "Ir": 1.7, "F": -0.72}, "mean_basin_volumes_Å3": {"Ag": 20.4, "Mg": 4.5, "Ir": 14.5, "F": 14.4}}, "structure": {"cell": {"a": 5.311, "c": 10.401}, "sites": [["Ag", "2b", 0, 0, 0], ["Mg", "2c", "1/3", "2/3", 0.25], ["Ir", "2d", "2/3", "1/3", 0.25], ["F", "12i", 0.0028, 0.3584, 0.1488]], "relaxed_in": "r²SCAN", "starting_structure": "a calculated one from the Alexandria database"}, "ground_state": {"method": "r²SCAN", "program": "our DFT code", "energy_above_hull_meV_per_atom": 59, "magnetic_order": "none"}, "run_times": {"this_property": ["Our DFT code, r²SCAN single point with Bader charges (18 atoms, 196 k-points): 18 s on 4 vCPUs (AMD EPYC)."]}}